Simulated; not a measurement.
{"formula": "Mg2SbN3", "space_group": "Cmc2_1", "property": "Pockels effect", "method": {"name": "r²SCAN perturbation theory for χ⁽²⁾, the Raman tensors, the Born charges and the vibrations at Γ, in a clamped cell at 0 K and at low optical frequency", "program": "The DFT code, with our own scripts for combining those by Veithen, Gonze and Ghosez's formula", "known_error": "In our tests on ten bulk crystals with gaps over 1.5 eV in r²SCAN, a main entry was typically 16% from the measured one and 0.6 to 1.3 times it, but three or four times off against films of AlN and GaN, and other entries were rougher."}, "notes": ["r is in Voigt's notation, with x, y and z along a, b and c. Symmetry gives the entries that aren't listed, and all change sign in the inverted crystal.", "Each largest value is over all polarisations of the light and directions of the field. The field's sense, which isn't given, is the one that makes r positive, and its parts' signs follow that.", "A field E changes the refractive index n by −n³rE/2.", "The values leave out spin–orbit coupling.", "The remaining notes are on the crystal's structure and ground state.", "The gap in r²SCAN is typically 20 to 30% too narrow, by our tests."], "structure": {"cell": {"a": 10.256, "b": 5.897, "c": 5.357}, "sites": [["Mg", "8b", 0.1703, 0.1622, 0], ["Sb", "4a", 0, 0.3245, 0.4942], ["N", "4a", 0, 0.347, 0.8752], ["N", "8b", 0.1605, 0.1745, 0.3894]], "relaxed_in": "r²SCAN", "starting_structure": "a calculated one from the Materials Project"}, "values": {"largest_r_pm_per_V": 1.96, "largest_n3r_pm_per_V": 23.8, "largest_n3r_over_the_permittivity_along_the_field_pm_per_V": 2.3, "of_the_largest_r": {"light_polarised": "along c", "field": "along c", "electrons_part_pm_per_V": -0.17, "ions_part_pm_per_V": 2.12, "clamped_permittivity_along_the_field": 10.4, "vibrations_that_give_most": [{"frequency_cm-1": 463, "part_pm_per_V": 0.93, "kinetic_energy": "69% on N and 30% on Mg"}, {"frequency_cm-1": 505, "part_pm_per_V": 0.87, "kinetic_energy": "84% on N and 12% on Mg"}, {"frequency_cm-1": 540, "part_pm_per_V": 0.39, "kinetic_energy": "88% on N and 11% on Mg"}]}, "r_pm_per_V": {"r33": 1.96, "r23": -0.37, "r42": -0.32, "r51": 0.2, "r13": 0.2}, "electrons_parts_pm_per_V": {"r33": -0.17, "r23": 0.13, "r42": 0.12, "r51": 0.68, "r13": 0.75}, "ions_parts_pm_per_V": {"r33": 2.12, "r23": -0.5, "r42": -0.44, "r51": -0.48, "r13": -0.55}, "refractive_indices_for_light_polarised": {"along a": 2.196, "along b": 2.202, "along c": 2.3}}, "ground_state": {"method": "r²SCAN", "program": "dft", "energy_above_hull_meV_per_atom": 0, "magnetic_order": "none"}, "notes_on_the_results": {"notes": ["The electrons' response keeps r²SCAN's own gap, which is about 2.0 eV on its k-mesh, though a mesh can miss the band edges. The cell is clamped, as above its acoustic resonances, so the part that a piezoelectric strain adds is left out.", "The product n³r is largest for about the same light and field as r.", "The ratio of n³r to the clamped permittivity along the field is largest for about the same light and field as r."]}, "run_times": {"this_property": ["r²SCAN DFPT Raman tensors and χ⁽²⁾ with their ground state (12 atoms, 80 k-points, 8×8×8 k-mesh for the field's response in a reduced basis): 23 min on 16 vCPUs (Intel Xeon).", "r²SCAN DFPT Γ-point phonons, permittivity and Born charges with their ground state (12 atoms, 96 k-points, 384-point k-mesh for the field's response in a reduced basis): 8.9 min on 16 vCPUs (AMD EPYC).", "Together these used 8.6 vCPU-hours."]}}